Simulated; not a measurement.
{"formula": "La2Zn", "space_group": "I4/mmm", "property": "plasma frequency and Fermi velocity", "method": {"name": "r²SCAN", "program": "The DFT code and BoltzTraP2 26.3.1", "known_error": "In our tests on 28 metals, its plasma frequencies missed the measured ones by 13% in the median and were mostly too high, most of all in the magnets Fe and FeSn, at 1.7 and 2.6 times the measured."}, "notes": ["BoltzTraP2 interpolated the bands from 210 irreducible k-points. The sums over the Fermi surface are at 300 K, without spin–orbit coupling. The plasma frequency is Drude's, unscreened. All electrons are taken to have one mean free path λ, which isn't calculated. Correlations that make electrons heavier are left out.", "These are the figures of the magnetic order that is given, and can change much with that order.", "The remaining notes are on the crystal's structure and ground state.", "r²SCAN can give a metal moments that are too large, or that the real one lacks, and can choose the wrong order."], "caution": "The crystal's structure or ground state is in some doubt; see the notes after the results.", "values": {"plasma_frequency_eV": 3.97, "rms_fermi_velocity_1e5_m_per_s": 5.15, "resistivity_times_mean_free_path_1e-16_ohm_m2": 16.9, "lowest_plasma_frequency_eV": 3.53, "highest_plasma_frequency_eV": 4.17, "resistivity_times_mean_free_path_along_best_axis_1e-16_ohm_m2": 15.1, "resistivity_times_mean_free_path_along_worst_axis_1e-16_ohm_m2": 22.2, "spin_polarisation_of_current_percent": 5}, "structure": {"cell": {"a": 3.835, "c": 12.378}, "sites": [["La", "4e", 0, 0, 0.3584], ["Zn", "2a", 0, 0, 0]], "relaxed_in": "r²SCAN", "starting_structure": "a calculated one from the Alexandria database"}, "ground_state": {"method": "r²SCAN", "program": "dft", "energy_above_hull_meV_per_atom": 0, "magnetic_order": "ferromagnetic", "kind_of_order_is_decided_in_this_method": false}, "notes_on_the_results": {"notes": ["The plasma frequency is 4.17 eV in the ab plane and 3.53 along c, with a root mean square of 3.97.", "The resistivity times λ is 15.1 × 10⁻¹⁶ Ω m² in the ab plane and 22.2 along c, with a harmonic mean of 16.9.", "The mean plasma frequency is 2.87 eV for the majority spin and 2.73 eV for the minority spin, which add in squares. In these sums the two spins have 0.36 and 0.33 states per eV and atom, with root-mean-square velocities of 5.15 and 5.15 × 10⁵ m/s. With one relaxation time, the current's spin polarisation is 5%, in favour of the majority spin.", "The remaining notes are on the crystal's structure and ground state.", "Learned potentials relaxed some other structures of this formula and put them higher, and DFT didn't calculate them, so one may still be lower."]}, "run_times": {"this_property": ["r²SCAN single point with band energies (3 atoms, 2,304 k-points, bands at 87 k-points, spin-polarised): 30 s on 4 vCPUs (AMD EPYC).", "r²SCAN single point with band energies, 2 runs (3 atoms, 2,304 k-points, spin-polarised): 12 s (bands at 210 k-points) and 13 s (bands at 320 k-points) on 16 vCPUs (AMD EPYC).", "BoltzTraP2, band interpolation and Boltzmann transport, 2 runs (3 atoms, 6 bands): 5 s (87 irreducible k-points) and 5 s (210 irreducible k-points) on 4 vCPUs (AMD EPYC).", "Together these used 9.3 vCPU-minutes."]}}